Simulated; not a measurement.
{"formula": "CsRbSbF5", "space_group": "Cmcm", "property": "spin–orbit splittings at the band edges", "method": {"name": "r²SCAN with spin–orbit coupling", "program": "dft", "known_error": "In our tests on 11 semiconductors with no atom heavier than tellurium, r²SCAN's split-off energies were typically 5% under the measured ones (in Carrier and Wei, arXiv:cond-mat/0403409), while its gaps are usually too narrow, and its spin splittings have had only one test against measurement (Sakano et al., arXiv:1205.3005)."}, "notes": ["The bands, and so the gap, were made self-consistent with spin–orbit coupling, with no atom moved.", "The crystal has an inversion, which with time reversal keeps every level twofold, so no band's spins are split.", "Coordinates of k are in the reciprocal axes of the conventional cell.", "The remaining notes are on the crystal's structure and ground state.", "The gap of a halide in r²SCAN is typically 25 to 35% too narrow, by our tests."], "values": {"r²SCAN_gap_without_the_coupling_eV": 5.34, "r²SCAN_gap_with_the_coupling_eV": 5.32, "valence_top_at": "Γ", "conduction_bottom_at": "near k = (0, 1, 0.27)", "valence_spin_splitting_meV": 0, "valence_spin_splitting_coefficient_α_eV_Å": 0, "conduction_spin_splitting_meV": 0, "conduction_spin_splitting_coefficient_α_eV_Å": 0}, "structure": {"cell": {"a": 6.524, "b": 14.197, "c": 7.033}, "sites": [["Cs", "4c", 0, 0.0561, 0.25], ["Rb", "4c", 0, 0.7421, 0.25], ["Sb", "4c", 0, 0.4031, 0.25], ["F", "4c", 0, 0.2651, 0.25], ["F", "16h", 0.2255, 0.376, 0.0471]], "relaxed_in": "r²SCAN", "starting_structure": "a calculated one, made by putting other elements into a structure from the Materials Project or the Crystallography Open Database and relaxing it with the learned potential PET-OMat"}, "ground_state": {"method": "r²SCAN", "program": "dft", "energy_above_hull_meV_per_atom": 8, "magnetic_order": "none"}, "notes_on_the_results": {"notes": ["Without the coupling, neither edge is a threefold level that lies clear of the other bands, so no split-off energy is given."]}, "run_times": {"this_property": ["r²SCAN+SOC single point with band energies (16 atoms, 36 k-points, with a search for the band edges over many further k-points): 23 s on 16 vCPUs (Intel Xeon)."]}}